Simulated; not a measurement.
{"formula": "CuCrS2", "space_group": "P3m1", "property": "effective masses", "method": {"name": "r²SCAN without spin–orbit coupling or phonons, as the bare bands' conductivity masses, averaged over each edge's carriers at 300 K", "program": "The DFT code and BoltzTraP2 26.3.1", "known_error": "We have no test on magnets, whose masses depend strongly on the functional."}, "notes": ["A carrier's mass is the harmonic mean over directions.", "The distance to the next band is the least at one k-point, among the states within 0.1 eV of the edge.", "The moments are held in their order, which a real crystal may have lost at 300 K. Another order, even of nearly the same energy, can halve or double a heavy mass.", "The remaining notes are on the crystal's structure and ground state.", "r²SCAN can choose the wrong magnetic order, or give one to a crystal that really has none."], "caution": "Some of these results are doubtful; see the notes after them.", "structure": {"cell": {"a": 3.545, "c": 6.008}, "sites": [["Cu", "1a", 0, 0, 0], ["Cr", "1b", "1/3", "2/3", 0.4276], ["S", "1a", 0, 0, 0.6336], ["S", "1c", "2/3", "1/3", 0.1913]], "relaxed_in": "r²SCAN", "starting_structure": "a calculated one from the Open Quantum Materials Database"}, "values": {"electron_mass_mₑ": 2.2, "electron_masses_by_direction_mₑ": {"in the ab plane": 1.8, "along c": 3.6}, "electron_density_of_states_mass_mₑ": 4.1, "effective_density_of_conduction_states_at_300_K_per_cm3": 2.1e+20, "distance_to_the_next_conduction_band_of_its_spin_eV": 0.7, "hole_mass_mₑ": 1.5, "hole_masses_by_direction_mₑ": {"in the ab plane": 1.8, "along c": 1.2}, "hole_density_of_states_mass_mₑ": 4.9, "effective_density_of_valence_states_at_300_K_per_cm3": 2.7e+20, "distance_to_the_next_valence_band_of_its_spin_eV": 0.0}, "ground_state": {"method": "r²SCAN", "program": "dft", "energy_above_hull_meV_per_atom": 37, "magnetic_order": "antiferromagnetic"}, "notes_on_the_results": {"notes": ["The gap of these bands, 0.68 eV, is well under HSE06's, 1.43, but HSE06 can overstate the gaps of such compounds, so either may be the nearer.", "The magnetic cell is twice as large as the crystal's primitive cell. That folds the bands, so the next band can be the same one, brought from another wavevector.", "The remaining notes are on the crystal's structure and ground state.", "Another structure of this formula, a measured one (COD 9012113) in space group R3m, lies 27 meV per atom below the crystal.", "Without a U, the gap in r²SCAN of a compound with moments on an open d shell can be several times too narrow."]}, "run_times": {"this_property": ["r²SCAN single point with band energies, 5 runs (8 atoms, 324 k-points, spin-polarised): from 9 s (bands at 69 k-points) to 21 s (bands at 320 k-points) on 16 vCPUs (AMD EPYC), summing to 82 s.", "r²SCAN single point with band energies (8 atoms, 324 k-points, bands at 1 k-point, spin-polarised): 7 s on 4 vCPUs (AMD EPYC).", "BoltzTraP2, band interpolation and Boltzmann transport (8 atoms, 12 bands, 567 irreducible k-points): 13 s on 4 vCPUs (AMD EPYC).", "Together these used 23 vCPU-minutes."]}}